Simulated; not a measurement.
{"formula": "FeGe3", "space_group": "P-1", "property": "orbital make-up of the electronic states", "method": {"name": "r²SCAN, with Löwdin's projections of the states", "program": "our DFT code", "known_error": "In our tests on 61 crystals, our DFT code and VASP agreed within 0.05 eV on a centre and 1 point on a share nine times in ten, but another choice of orbitals often changes a share by 10 to 60% of itself, and typically moves a centre by 0.1 eV, or by 0.3 for an early metal's d and 0.7 for a metal's p."}, "notes": ["Our DFT code projects the states on free atoms' orbitals, made orthogonal by Löwdin's method, and our own script averages over energy, so counts and shares are approximate.", "A shell's centre is the mean energy of the middle 80% of its filled states, over all its element's atoms, and its marks are the means around their 10% and 90% points. Its count includes its share of the bonds, so a formally empty shell has one too.", "Energies are from the Fermi level, and states are counted down to −12 eV, or −17 for Ge 4s and Ge 4p. A shell may have gaps between its marks, so its centre is a mean and needn't be a level. Weight in a distant band can pull a mark far out, and the centre too.", "Densities of states are of both spins, and are converged to about 5%, except beside narrow peaks and in dips. Those at the Fermi level are averaged over about 0.1 eV, so beside a steep edge they take in its tail.", "The rest of the states lies in shells that aren't named, such as most elements' outer s, or in no orbital, as between the atoms. Most metals' empty p shells aren't projected on, so their neighbours' counts and shares take in part of that weight.", "The remaining notes are on the crystal's structure and ground state.", "r²SCAN puts the magnetic metals Cr, Fe and Co too low in energy beside many of their compounds, so one that has been made can seem unstable, most of all where that element is among its competing phases.", "r²SCAN can give a metal moments that are too large, or that the real one lacks, and can choose the wrong order."], "caution": "The crystal's structure or ground state is in some doubt; see the notes after the results.", "values": {"filled_shells": {"Fe 3d": {"electrons_per_atom": 7.0, "centre_eV": -2.18, "lower_mark_eV": -4.4, "upper_mark_eV": -0.8}, "Ge 4s": {"electrons_per_atom": 1.5, "centre_eV": -8.51, "lower_mark_eV": -12.2, "upper_mark_eV": -3.2}, "Ge 4p": {"electrons_per_atom": 2.6, "centre_eV": -4.18, "lower_mark_eV": -10.0, "upper_mark_eV": -1.1}}, "states_at_the_fermi_level_per_eV_per_atom": 0.24, "mean_states_per_eV_per_atom_in_ranges_from_the_fermi_level": {"−1.5 to 0 eV": 0.59, "−0.3 to 0 eV": 0.33, "0 to 0.3 eV": 0.35, "0 to 1.5 eV": 0.52}, "shares_at_the_fermi_level_percent": {"Fe 3d": 51, "Ge 4p": 36, "Ge 4s": 9, "the rest": 3}, "states_at_the_fermi_level_per_eV_per_atom_of_its_element": {"Fe 3d": 0.5, "Ge 4s": 0.029, "Ge 4p": 0.12}}, "structure": {"cell": {"a": 4.669, "b": 4.696, "c": 6.341, "alpha": 83.57, "beta": 69.07, "gamma": 77.72}, "sites": [["Fe", "2i", 0.0258, 0.1053, 0.1797], ["Ge", "2i", 0.1462, 0.3629, 0.7851], ["Ge", "2i", 0.2779, 0.8314, 0.4294], ["Ge", "2i", 0.4645, 0.7647, 0.9118]], "relaxed_in": "r²SCAN", "starting_structure": "a calculated one from the Alexandria database"}, "ground_state": {"method": "r²SCAN", "program": "our DFT code", "energy_above_hull_meV_per_atom": 277, "magnetic_order": "antiferromagnetic"}, "notes_on_the_results": {"notes": ["Within 1.5 eV of the Fermi level the density of states, per eV and atom and averaged over about 0.1 eV, is highest (0.96) at −0.95 eV. Within 1.5 eV of the Fermi level it is lowest (0.24) at the Fermi level.", "The remaining notes are on the crystal's structure and ground state.", "Against the structure on which the magnetic orders were first compared, the lowest one's relaxation strains the crystal by up to 1.5%."]}, "run_times": {"this_property": ["Our DFT code, r²SCAN single point with density of states (16 atoms, 210 k-points, 1,320-point k-mesh for the density of states, spin-polarised): 4.9 min on 16 vCPUs (AMD EPYC)."]}}